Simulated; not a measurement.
{"formula": "CaBPO5", "space_group": "P3_121", "property": "shifts of the vibrations at Γ with pressure", "method": {"name": "harmonic modes at Γ, from force constants by perturbation theory in r²SCAN, in cells with 2% less and more volume, with the shape and atoms relaxed", "program": "The DFT code, with our own scripts for the modes and their slopes", "known_error": "In our tests on 14 insulators without moments, half of 62 measured slopes, all under 10 cm⁻¹ per GPa, were met within 0.4, and nine in ten within 1.1."}, "notes": ["A Grüneisen parameter is −d ln ν/d ln V, and a slope is that times the frequency over the bulk modulus, both at zero pressure and 0 K.", "A line whose frequency is imaginary or zero is given no shift.", "In our tests, two codes' Grüneisen parameters differed by up to 0.15 for lines above 170 cm⁻¹, and mostly by up to 0.4 for those from 90 to 150, and none under 90 was compared. For a line near 90 cm⁻¹ that pressure softens fast, they were −5.9 and −4.4.", "Polar modes are taken at their transverse frequencies.", "A negative frequency is an imaginary one.", "The remaining notes are on the crystal's structure and ground state.", "The gap in r²SCAN is typically 20 to 30% too narrow, by our tests."], "caution": "Some of these results are doubtful; see the notes after them.", "values": {"highest_mode_slope_cm-1_per_GPa": null, "highest_mode_gruneisen_parameter": null, "least_gruneisen_parameter_of_modes_from_50_cm-1": null, "modes": [{"frequency_cm-1": -117, "symmetry": "A2", "allowed_in": "infrared", "gruneisen_parameter": null, "slope_cm-1_per_GPa": null, "kinetic_energy_and_motion": "O 94%"}, {"frequency_cm-1": 61, "symmetry": "E", "allowed_in": "Raman and infrared", "gruneisen_parameter": null, "slope_cm-1_per_GPa": null, "kinetic_energy_and_motion": "O 86%"}, {"frequency_cm-1": 101, "symmetry": "A2", "allowed_in": "infrared", "gruneisen_parameter": null, "slope_cm-1_per_GPa": null, "kinetic_energy_and_motion": "O 62%, Ca 24%"}, {"frequency_cm-1": 118, "symmetry": "E", "allowed_in": "Raman and infrared", "gruneisen_parameter": null, "slope_cm-1_per_GPa": null, "kinetic_energy_and_motion": "Ca 95%"}, {"frequency_cm-1": 127, "symmetry": "A2", "allowed_in": "infrared", "gruneisen_parameter": null, "slope_cm-1_per_GPa": null, "kinetic_energy_and_motion": "Ca 67%, O 25%"}, {"frequency_cm-1": 137, "symmetry": "A1", "allowed_in": "Raman", "gruneisen_parameter": null, "slope_cm-1_per_GPa": null, "kinetic_energy_and_motion": "Ca 98%"}, {"frequency_cm-1": 142, "symmetry": "E", "allowed_in": "Raman and infrared", "gruneisen_parameter": null, "slope_cm-1_per_GPa": null, "kinetic_energy_and_motion": "Ca 82%"}, {"frequency_cm-1": 157, "symmetry": "A2", "allowed_in": "infrared", "gruneisen_parameter": null, "slope_cm-1_per_GPa": null, "kinetic_energy_and_motion": "O 75%, P 23%"}, {"frequency_cm-1": 182, "symmetry": "E", "allowed_in": "Raman and infrared", "gruneisen_parameter": null, "slope_cm-1_per_GPa": null, "kinetic_energy_and_motion": "O 82%"}, {"frequency_cm-1": 228, "symmetry": "E", "allowed_in": "Raman and infrared", "gruneisen_parameter": null, "slope_cm-1_per_GPa": null, "kinetic_energy_and_motion": "O 59%, Ca 25%, P 16%"}, {"frequency_cm-1": 239, "symmetry": "A1", "allowed_in": "Raman", "gruneisen_parameter": null, "slope_cm-1_per_GPa": null, "kinetic_energy_and_motion": "O 99%"}, {"frequency_cm-1": 256, "symmetry": "E", "allowed_in": "Raman and infrared", "gruneisen_parameter": null, "slope_cm-1_per_GPa": null, "kinetic_energy_and_motion": "Ca 52%, O 41%"}, {"frequency_cm-1": 261, "symmetry": "A2", "allowed_in": "infrared", "gruneisen_parameter": null, "slope_cm-1_per_GPa": null, "kinetic_energy_and_motion": "Ca 74%, O 22%"}, {"frequency_cm-1": 269, "symmetry": "A1", "allowed_in": "Raman", "gruneisen_parameter": null, "slope_cm-1_per_GPa": null, "kinetic_energy_and_motion": "O 81%, P 17%"}, {"frequency_cm-1": 279, "symmetry": "E", "allowed_in": "Raman and infrared", "gruneisen_parameter": null, "slope_cm-1_per_GPa": null, "kinetic_energy_and_motion": "O 76%, P 18%"}, {"frequency_cm-1": 285, "symmetry": "E", "allowed_in": "Raman and infrared", "gruneisen_parameter": null, "slope_cm-1_per_GPa": null, "kinetic_energy_and_motion": "O 89%"}, {"frequency_cm-1": 349, "symmetry": "A2", "allowed_in": "infrared", "gruneisen_parameter": null, "slope_cm-1_per_GPa": null, "kinetic_energy_and_motion": "O 85%"}, {"frequency_cm-1": 375, "symmetry": "A1", "allowed_in": "Raman", "gruneisen_parameter": null, "slope_cm-1_per_GPa": null, "kinetic_energy_and_motion": "O 88%"}, {"frequency_cm-1": 381, "symmetry": "E", "allowed_in": "Raman and infrared", "gruneisen_parameter": null, "slope_cm-1_per_GPa": null, "kinetic_energy_and_motion": "O 87%"}, {"frequency_cm-1": 408, "symmetry": "E", "allowed_in": "Raman and infrared", "gruneisen_parameter": null, "slope_cm-1_per_GPa": null, "kinetic_energy_and_motion": "O 89%"}, {"frequency_cm-1": 418, "symmetry": "A1", "allowed_in": "Raman", "gruneisen_parameter": null, "slope_cm-1_per_GPa": null, "kinetic_energy_and_motion": "O 94%"}, {"frequency_cm-1": 467, "symmetry": "E", "allowed_in": "Raman and infrared", "gruneisen_parameter": null, "slope_cm-1_per_GPa": null, "kinetic_energy_and_motion": "O 85%"}, {"frequency_cm-1": 515, "symmetry": "E", "allowed_in": "Raman and infrared", "gruneisen_parameter": null, "slope_cm-1_per_GPa": null, "kinetic_energy_and_motion": "O 79%, P 19%"}, {"frequency_cm-1": 516, "symmetry": "A2", "allowed_in": "infrared", "gruneisen_parameter": null, "slope_cm-1_per_GPa": null, "kinetic_energy_and_motion": "O 67%, B 19%"}, {"frequency_cm-1": 524, "symmetry": "A1", "allowed_in": "Raman", "gruneisen_parameter": null, "slope_cm-1_per_GPa": null, "kinetic_energy_and_motion": "O 58%, P 42%"}, {"frequency_cm-1": 551, "symmetry": "E", "allowed_in": "Raman and infrared", "gruneisen_parameter": null, "slope_cm-1_per_GPa": null, "kinetic_energy_and_motion": "O 64%, P 19%, B 17%"}, {"frequency_cm-1": 553, "symmetry": "A2", "allowed_in": "infrared", "gruneisen_parameter": null, "slope_cm-1_per_GPa": null, "kinetic_energy_and_motion": "O 59%, B 23%, P 17%"}, {"frequency_cm-1": 586, "symmetry": "E", "allowed_in": "Raman and infrared", "gruneisen_parameter": null, "slope_cm-1_per_GPa": null, "kinetic_energy_and_motion": "O 69%, P 24%"}, {"frequency_cm-1": 618, "symmetry": "A2", "allowed_in": "infrared", "gruneisen_parameter": null, "slope_cm-1_per_GPa": null, "kinetic_energy_and_motion": "O 73%"}, {"frequency_cm-1": 652, "symmetry": "E", "allowed_in": "Raman and infrared", "gruneisen_parameter": null, "slope_cm-1_per_GPa": null, "kinetic_energy_and_motion": "O 87%"}, {"frequency_cm-1": 676, "symmetry": "A1", "allowed_in": "Raman", "gruneisen_parameter": null, "slope_cm-1_per_GPa": null, "kinetic_energy_and_motion": "O 99%"}, {"frequency_cm-1": 758, "symmetry": "E", "allowed_in": "Raman and infrared", "gruneisen_parameter": null, "slope_cm-1_per_GPa": null, "kinetic_energy_and_motion": "O 58%, B 34%"}, {"frequency_cm-1": 820, "symmetry": "A2", "allowed_in": "infrared", "gruneisen_parameter": null, "slope_cm-1_per_GPa": null, "kinetic_energy_and_motion": "B 52%, O 48%; stretches B–O"}, {"frequency_cm-1": 869, "symmetry": "E", "allowed_in": "Raman and infrared", "gruneisen_parameter": null, "slope_cm-1_per_GPa": null, "kinetic_energy_and_motion": "B 64%, O 35%; stretches B–O"}, {"frequency_cm-1": 897, "symmetry": "A2", "allowed_in": "infrared", "gruneisen_parameter": null, "slope_cm-1_per_GPa": null, "kinetic_energy_and_motion": "P 42%, O 39%, B 18%; stretches P–O"}, {"frequency_cm-1": 911, "symmetry": "E", "allowed_in": "Raman and infrared", "gruneisen_parameter": null, "slope_cm-1_per_GPa": null, "kinetic_energy_and_motion": "O 77%, P 23%; stretches P–O"}, {"frequency_cm-1": 973, "symmetry": "E", "allowed_in": "Raman and infrared", "gruneisen_parameter": null, "slope_cm-1_per_GPa": null, "kinetic_energy_and_motion": "O 66%, B 24%; stretches B–O and P–O"}, {"frequency_cm-1": 974, "symmetry": "A1", "allowed_in": "Raman", "gruneisen_parameter": null, "slope_cm-1_per_GPa": null, "kinetic_energy_and_motion": "O 53%, B 47%"}, {"frequency_cm-1": 1041, "symmetry": "A2", "allowed_in": "infrared", "gruneisen_parameter": null, "slope_cm-1_per_GPa": null, "kinetic_energy_and_motion": "B 53%, O 46%; stretches B–O"}, {"frequency_cm-1": 1050, "symmetry": "E", "allowed_in": "Raman and infrared", "gruneisen_parameter": null, "slope_cm-1_per_GPa": null, "kinetic_energy_and_motion": "O 54%, B 35%"}, {"frequency_cm-1": 1057, "symmetry": "A1", "allowed_in": "Raman", "gruneisen_parameter": null, "slope_cm-1_per_GPa": null, "kinetic_energy_and_motion": "O 62%, B 35%; stretches B–O"}, {"frequency_cm-1": 1095, "symmetry": "A1", "allowed_in": "Raman", "gruneisen_parameter": null, "slope_cm-1_per_GPa": null, "kinetic_energy_and_motion": "O 64%, P 32%; stretches P–O"}, {"frequency_cm-1": 1114, "symmetry": "E", "allowed_in": "Raman and infrared", "gruneisen_parameter": null, "slope_cm-1_per_GPa": null, "kinetic_energy_and_motion": "O 50%, B 30%, P 20%; stretches P–O"}, {"frequency_cm-1": 1179, "symmetry": "E", "allowed_in": "Raman and infrared", "gruneisen_parameter": null, "slope_cm-1_per_GPa": null, "kinetic_energy_and_motion": "O 55%, P 31%; stretches P–O"}, {"frequency_cm-1": 1194, "symmetry": "A2", "allowed_in": "infrared", "gruneisen_parameter": null, "slope_cm-1_per_GPa": null, "kinetic_energy_and_motion": "O 55%, P 44%; stretches P–O"}, {"frequency_cm-1": 1225, "symmetry": "E", "allowed_in": "Raman and infrared", "gruneisen_parameter": null, "slope_cm-1_per_GPa": null, "kinetic_energy_and_motion": "O 50%, B 31%, P 18%; stretches B–O and P–O"}], "bulk_modulus_GPa": 107, "percent_change_of_axes_for_1_percent_of_volume": {"a": 0.34, "c": 0.33}}, "structure": {"cell": {"a": 6.623, "c": 6.723}, "sites": [["Ca", "3a", 0.3982, 0, "1/3"], ["B", "3a", 0.8977, 0, "1/3"], ["P", "3b", 0.4186, 0, "5/6"], ["O", "3b", 0.9521, 0, "5/6"], ["O", "6c", 0.1368, 0.6033, 0.3193], ["O", "6c", 0.158, 0.3502, 0.0403]], "relaxed_in": "r²SCAN", "starting_structure": "a calculated one from the Materials Project"}, "ground_state": {"method": "r²SCAN", "program": "dft", "energy_above_hull_meV_per_atom": 0, "magnetic_order": "none"}, "notes_on_the_results": {"notes": ["An imaginary frequency means that in r²SCAN the crystal would distort along that vibration. Moving the atoms along the vibration at 117i cm⁻¹ would lower the space group to P3_1.", "No shift counts as a value, since the structure is unstable as calculated.", "Its harmonic spectrum, by frozen waves, has a mode of 117i cm⁻¹ at Γ, so the crystal may distort at 0 K, and all of this is for the undistorted structure."]}, "run_times": {"this_property": ["r²SCAN relaxation in a fixed cell, 5 runs (24 atoms, 180 k-points): from 13 s (2 steps) to 23 s (6 steps) on 16 vCPUs (AMD EPYC), summing to 84 s.", "r²SCAN DFPT Γ-point phonons with their ground state, 3 runs (24 atoms, 48 k-points): 35 to 39 s each on 16 vCPUs (AMD EPYC), summing to 1.9 min.", "Together these used 52 vCPU-minutes."]}}